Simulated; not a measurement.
{"formula": "Tl2CrUCl8", "space_group": "P-1", "property": "effective masses", "method": {"name": "r²SCAN+U+rVV10 without spin–orbit coupling or phonons, as the bare bands' conductivity masses, averaged over each edge's carriers at 300 K", "program": "The DFT code and BoltzTraP2 26.3.1"}, "notes": ["A carrier's mass is the harmonic mean over directions.", "The distance to the next band is the least at one k-point, among the states within 0.1 eV of the edge.", "A density-of-states mass is that of one band with both spins which would hold as many carriers.", "The moments are held in their order, which a real crystal may have lost at 300 K. Another order, even of nearly the same energy, can halve or double a heavy mass.", "Values are capped at 50 mₑ. A heavier mass is only rough, and the interpolation's noise can make it far too light.", "These masses can depend strongly on the U, and with the same U two codes differed by a quarter in one of our tests. Real carriers in such a crystal may hop as small polarons, which are left out.", "In reality an actinide's 5f bands are much changed by spin–orbit coupling and by correlation, which are left out, so the figures for any edge that is made of them are only a rough guide.", "Coordinates of k are in the reciprocal axes of the conventional cell.", "The remaining notes are on the crystal's structure and ground state.", "A partly filled 5f shell has several states in r²SCAN, and a calculation can end in one that is up to 0.1 eV per atom above the lowest, with another gap and another ranking of the magnetic orders. In our tests against measurement, r²SCAN bound uranium's fluorides and chlorides too strongly, by 0.06 to 0.24 eV per atom, and most at its highest valences.", "The ground state's moments on uranium are the spins alone, without the orbital moments that spin–orbit coupling brings. The real moments on uranium, and their order, may be quite different, or they may vanish.", "r²SCAN puts the filled 5f levels of uranium too high and the empty ones too low, so the real gap may be much wider than r²SCAN's, as it was by 1.5 to 2 eV in our tests of three dioxides.", "r²SCAN+U+rVV10 can choose the wrong magnetic order, or give one to a crystal that really has none."], "caution": "Some of these results are doubtful; see the notes after them.", "structure": {"cell": {"a": 6.584, "b": 7.307, "c": 8.054, "alpha": 74.96, "beta": 71.6, "gamma": 75.06}, "sites": [["Tl", "2i", 0.3981, 0.3797, 0.8231], ["Cr", "1a", 0, 0, 0], ["U", "1b", 0, 0, 0.5], ["Cl", "2i", 0.1472, 0.6685, 0.0614], ["Cl", "2i", 0.1821, 0.6391, 0.5229], ["Cl", "2i", 0.2476, 0.0379, 0.6964], ["Cl", "2i", 0.275, 0.076, 0.1866]], "relaxed_in": "r²SCAN+U+rVV10 (U = 1 eV on Cr)", "starting_structure": "a calculated one from the Alexandria database"}, "values": {"electron_mass_mₑ": 25, "electron_masses_by_direction_mₑ": {"at 16° from c": 11, "at 13° from b": 37, "at 13° from the normal to the bc plane": "over 50"}, "electron_density_of_states_mass_mₑ": 11, "effective_density_of_conduction_states_at_300_K_per_cm3": 9e+20, "conduction_bottom_at": "zone-boundary point k = (0.5, 0, 0)", "distance_to_the_next_conduction_band_of_its_spin_eV": 0.41, "distance_to_the_conduction_bottom_of_the_other_spin_eV": 0.95, "hole_mass_mₑ": 22, "hole_masses_by_direction_mₑ": {"at 3° from c": 8.4, "at 3° from the normal to the bc plane": "over 50", "at 13° from the normal to the ac plane": "over 50"}, "hole_density_of_states_mass_mₑ": 10, "effective_density_of_valence_states_at_300_K_per_cm3": 8.5e+20, "valence_top_at": "near k = (−0.36, 0.15, 0.06)", "distance_to_the_next_valence_band_of_its_spin_eV": 0.13, "distance_to_the_valence_top_of_the_other_spin_eV": 1.27}, "ground_state": {"method": "r²SCAN+U+rVV10", "program": "dft", "energy_above_hull_meV_per_atom": 58, "magnetic_order": "ferromagnetic", "kind_of_order_is_decided_in_this_method": false}, "notes_on_the_results": {"notes": ["The conduction band comes within 0.02 eV of its bottom at a point near k = (−0.36, 0.15, 0.06) too.", "Electrons, whose edge lies at the zone-boundary point k = (0.5, 0, 0): 11.4 mₑ at 16° from c, 37.2 at 13° from b and 160 at 13° from the normal to the bc plane, with a harmonic mean of 24.8. Their band comes within 0.02 eV of that edge at a point near k = (−0.36, 0.15, 0.06), where the gap counts as direct. Their density-of-states mass, that of one band with both spins which would hold as many carriers as all their valleys do, is 10.9 mₑ. At the edge's own wavevector, the next band of its spin lies 0.49 eV higher. Among the states within 0.1 eV of the edge, that vertical distance falls to about 0.41 eV. The other spin's edge lies about 0.95 eV higher.", "Holes, whose edge lies at a point near k = (−0.36, 0.15, 0.06): 8.39 mₑ at 3° from c, 79 at 3° from the normal to the bc plane and 250 at 13° from the normal to the ac plane, with a harmonic mean of 22.1. Their density-of-states mass, that of one band with both spins which would hold as many carriers as all their valleys do, is 10.4 mₑ. At the edge's own wavevector, the next band of its spin lies 0.20 eV lower. Among the states within 0.1 eV of the edge, that vertical distance falls to about 0.13 eV. The other spin's edge lies about 1.27 eV lower.", "The gap of these bands, 0.81 eV, is well under HSE06's, 2.52, so their edges may be other states than the real ones, or have other shapes.", "The remaining notes are on the crystal's structure and ground state.", "The magnetic order is undecided, since the lowest states are too close to rank with confidence."], "on_the_method": {"known_error": "We have no test on magnets or on bands as narrow as its electrons' and holes', whose masses depend strongly on the functional and the U, and whose real carriers often hop as small polarons."}}, "run_times": {"this_property": ["r²SCAN+U+rVV10 single point with band energies, 5 runs (12 atoms, 144 k-points, spin-polarised): from 2.0 min (bands at 2 k-points) to 3.8 min (bands at 320 k-points) on 16 vCPUs (Intel Xeon), summing to 14 min.", "BoltzTraP2, band interpolation and Boltzmann transport (12 atoms, 5 bands, 207 irreducible k-points): 4 s on 4 vCPUs (AMD EPYC).", "Together these used 3.9 vCPU-hours."]}}